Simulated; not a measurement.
{"series": "CH3CH2OH* → CH3CHOH* + H*, on the clean faces of conductors", "what_changes": "the face", "about": "These values are gathered from the members' own records, and the series may have further members that aren't given here. A pair of members is compared in the methods that have both. The methods disagree on it if two put it in opposite orders, each by more than any stated margin, and it's otherwise too close to tell if one is within that margin. Signs are counted likewise. A percentage is null where the mean size is within the margin. Agreement between methods doesn't show that they're right.", "quantities": [{"quantity": "the reaction's energy, in eV", "methods_and_checks": ["Plane-wave PAW DFT. rev-vdW-DF2 made the structures and vibrations, from starts that learned potentials proposed, and r²SCAN+rVV10, optB88-vdW and RPBE are single points on those structures. optB88-vdW is close kin to rev-vdW-DF2, so their agreement shows little, and RPBE has no dispersion, so it binds large fragments too weakly. A star marks what is adsorbed. Each fragment is alone in its cell on a clean face, where a film that grows is crowded and rough. Energies are electronic, with no zero-point energy unless they say so. Against 9 binding energies of H, O and small molecules on Ru, Rh and Ir, derived from measurements, the mean absolute error was 0.33 eV (29% of the mean size) in rev-vdW-DF2, 0.49 (43%) in r²SCAN+rVV10, 0.33 (29%) in optB88-vdW and 0.29 (25%) in RPBE. In rev-vdW-DF2, all of them were too strong. RPBE's error is mostly that of NH₃ and two alkanes, which it binds too weakly or not at all. In rev-vdW-DF2, 7 differences between them of over 0.2 eV (0.61 on average) were 25% off, and 100% had the right sign. So rev-vdW-DF2 missed our pass mark (0.2 eV and 25%, with differences under 50% off and 85% right in sign). Trends between faces are barely tested. No measured case had a halogen, a precursor or a large ligand, or was on Mo or a compound."], "members": [{"member": "Co(0001)", "rev-vdW-DF2": 0.1, "r²SCAN+rVV10": 0.05, "optB88-vdW": 0.23, "RPBE": 0.51}, {"member": "Cu(111)", "rev-vdW-DF2": 0.91, "r²SCAN+rVV10": 0.78, "optB88-vdW": 0.97, "RPBE": 1.14}, {"member": "Ir(111)", "rev-vdW-DF2": -0.24, "r²SCAN+rVV10": -0.35, "optB88-vdW": -0.18, "RPBE": 0.0}, {"member": "Mo(110)", "rev-vdW-DF2": -0.47, "r²SCAN+rVV10": -0.54, "optB88-vdW": -0.39, "RPBE": -0.23}, {"member": "Ni(111)", "rev-vdW-DF2": 0.07, "r²SCAN+rVV10": 0.12, "optB88-vdW": 0.15, "RPBE": 0.38}, {"member": "Pt(111)", "rev-vdW-DF2": -0.29, "r²SCAN+rVV10": -0.41, "optB88-vdW": -0.2, "RPBE": -0.12}, {"member": "Rh(111)", "rev-vdW-DF2": -0.14, "r²SCAN+rVV10": -0.23, "optB88-vdW": -0.05, "RPBE": 0.11}, {"member": "Ru(0001)", "rev-vdW-DF2": -0.22, "r²SCAN+rVV10": -0.31, "optB88-vdW": -0.07, "RPBE": 0.09}, {"member": "W(110)", "rev-vdW-DF2": -0.52, "r²SCAN+rVV10": -0.7, "optB88-vdW": -0.41, "RPBE": -0.24}], "agreement": {"margin": 0.05, "all methods but RPBE": {"on_each_member's_sign": {"agree": 7, "disagree": 0, "too_close_to_tell": 2}, "on_each_pair's_order": {"agree": 31, "disagree": 1, "too_close_to_tell": 4}}, "all methods": {"on_each_member's_sign": {"agree": 5, "disagree": 2, "too_close_to_tell": 2}, "on_each_pair's_order": {"agree": 31, "disagree": 1, "too_close_to_tell": 4}}, "r²SCAN+rVV10 against rev-vdW-DF2": {"on_each_member's_sign": {"agree": 8, "disagree": 0, "too_close_to_tell": 1}, "on_each_pair's_order": {"agree": 32, "disagree": 0, "too_close_to_tell": 4}, "mean_difference": -0.0878, "mean_absolute_difference_as_percent_of_the_mean_size": 30.1, "mean_absolute_difference_in_changes_between_members_as_percent_of_their_mean_size": 15.5}, "optB88-vdW against rev-vdW-DF2": {"on_each_member's_sign": {"agree": 8, "disagree": 0, "too_close_to_tell": 1}, "on_each_pair's_order": {"agree": 31, "disagree": 0, "too_close_to_tell": 5}, "mean_difference": 0.0944, "mean_absolute_difference_as_percent_of_the_mean_size": 28.7, "mean_absolute_difference_in_changes_between_members_as_percent_of_their_mean_size": 7.8}, "RPBE against rev-vdW-DF2": {"on_each_member's_sign": {"agree": 6, "disagree": 2, "too_close_to_tell": 1}, "on_each_pair's_order": {"agree": 31, "disagree": 0, "too_close_to_tell": 5}, "mean_difference": 0.271, "mean_absolute_difference_as_percent_of_the_mean_size": 82.4, "mean_absolute_difference_in_changes_between_members_as_percent_of_their_mean_size": 16.7}}}, {"quantity": "the barrier, as the rise from the reactants to the highest of them, the top and the products, in eV", "methods_and_checks": ["Plane-wave PAW DFT. rev-vdW-DF2 made the structures and vibrations, from starts that learned potentials proposed, and r²SCAN+rVV10, optB88-vdW and RPBE are single points on those structures. optB88-vdW is close kin to rev-vdW-DF2, so their agreement shows little, and RPBE has no dispersion, so it binds large fragments too weakly. A star marks what is adsorbed. Each fragment is alone in its cell on a clean face, where a film that grows is crowded and rough. Energies are electronic, with no zero-point energy unless they say so. Against 15 barriers of small molecules on Ru, Rh, Ir and NiAl, derived from measurements (three are those of functionals that match molecular beams, one of them RPBE), the mean absolute error was 0.41 eV (46% of the mean size) in rev-vdW-DF2, 0.50 (55%) in r²SCAN+rVV10, 0.35 (39%) in optB88-vdW and 0.16 (18%) in RPBE. On average rev-vdW-DF2 put the 7 from the gas 0.56 eV (77%) too low, the 5 splittings on the surface 0.29 eV (31%) too low and the 3 recombinations 0.28 eV (22%) too high. In rev-vdW-DF2, 29 differences between them of over 0.2 eV (0.87 on average) were 58% off, and 86% had the right sign. So rev-vdW-DF2 missed our pass mark (0.2 eV and 25%, with differences under 50% off and 85% right in sign). RPBE met it. Trends between faces are barely tested. No measured case had a halogen, a precursor or a large ligand, or was on Mo or a silicide."], "members": [{"member": "Co(0001)", "rev-vdW-DF2": 0.83, "r²SCAN+rVV10": 0.9, "optB88-vdW": 0.94, "RPBE": 1.11}, {"member": "Cu(111)", "rev-vdW-DF2": 1.32, "r²SCAN+rVV10": 1.37, "optB88-vdW": 1.41, "RPBE": 1.42}, {"member": "Ir(111)", "rev-vdW-DF2": 0.66, "r²SCAN+rVV10": 0.7, "optB88-vdW": 0.75, "RPBE": 0.69}, {"member": "Mo(110)", "rev-vdW-DF2": 0.66, "r²SCAN+rVV10": 0.69, "optB88-vdW": 0.74, "RPBE": 0.78}, {"member": "Ni(111)", "rev-vdW-DF2": 0.77, "r²SCAN+rVV10": 0.95, "optB88-vdW": 0.87, "RPBE": 0.88}, {"member": "Pt(111)", "rev-vdW-DF2": 0.58, "r²SCAN+rVV10": 0.58, "optB88-vdW": 0.67, "RPBE": 0.63}, {"member": "Rh(111)", "rev-vdW-DF2": 0.68, "r²SCAN+rVV10": 0.71, "optB88-vdW": 0.77, "RPBE": 0.73}, {"member": "Ru(0001)", "rev-vdW-DF2": 0.63, "r²SCAN+rVV10": 0.63, "optB88-vdW": 0.75, "RPBE": 0.83}, {"member": "W(110)", "rev-vdW-DF2": 0.66, "r²SCAN+rVV10": 0.66, "optB88-vdW": 0.76, "RPBE": 0.86}], "agreement": {"margin": 0.05, "all methods but RPBE": {"on_each_member's_sign": {"agree": 9, "disagree": 0}, "on_each_pair's_order": {"agree": 24, "disagree": 0, "too_close_to_tell": 12}}, "all methods": {"on_each_member's_sign": {"agree": 9, "disagree": 0}, "on_each_pair's_order": {"agree": 22, "disagree": 2, "too_close_to_tell": 12}}, "r²SCAN+rVV10 against rev-vdW-DF2": {"on_each_member's_sign": {"agree": 9, "disagree": 0}, "on_each_pair's_order": {"agree": 24, "disagree": 0, "too_close_to_tell": 12}, "mean_difference": 0.0444, "mean_absolute_difference_as_percent_of_the_mean_size": 5.9, "mean_absolute_difference_in_changes_between_members_as_percent_of_their_mean_size": 27.4}, "optB88-vdW against rev-vdW-DF2": {"on_each_member's_sign": {"agree": 9, "disagree": 0}, "on_each_pair's_order": {"agree": 25, "disagree": 0, "too_close_to_tell": 11}, "mean_difference": 0.0967, "mean_absolute_difference_as_percent_of_the_mean_size": 12.8, "mean_absolute_difference_in_changes_between_members_as_percent_of_their_mean_size": 6.6}, "RPBE against rev-vdW-DF2": {"on_each_member's_sign": {"agree": 9, "disagree": 0}, "on_each_pair's_order": {"agree": 23, "disagree": 0, "too_close_to_tell": 13}, "mean_difference": 0.127, "mean_absolute_difference_as_percent_of_the_mean_size": 16.8, "mean_absolute_difference_in_changes_between_members_as_percent_of_their_mean_size": 46.6}}}]}